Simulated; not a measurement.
{"material": "amorphous SiO₂/largely crystalline HfO₂ with an oxide layer of 75% La and 25% Rb", "family": "dipole layers between amorphous silica and largely crystalline hafnia", "design": {"dopant": "Rb", "codopant": "La", "share": 75}, "added_cations_1e14_per_cm2": {"La": 5.44, "Rb": 1.81}, "method": "Learned potentials made this structure. NEP89 quenched the two films, and PET-MAD relaxed them, and then, with every mass set to 25 u, melted the middle of the stack at 5000 K, held it at 3200 K for 4.5 ps, cooled it to 1400 K in 9 ps and then to 100 K, and relaxed it. r²SCAN at 500 eV (PAW, Γ point, dipole correction) then relaxed it for up to 12 steps, towards 0.12 eV/Å. Atoms tagged 0 stayed where the potentials put them, and those tagged 2 moved as one body. The undoped stacks' and crystalline oxides' values were calculated beforehand in the DFT code, with the same PAW files. A threshold shift is the vacuum step of a blank, which is the same stack with a layer of HfO₂, less this stack's.", "check_against_measurements": "This method missed its check: for six elements, differences between mean shifts were 0.32 V off, where 0.25 was allowed and predicting no change gives 0.44. That supports a large change's direction, and not its size. The other quantities are unchecked. No measured shift was compared for Rb.", "limits": "There is no silicon channel, gate metal or fixed charge, and the layer was put at the interface by hand. The potentials have no explicit long-range electrostatics. PET-MAD's energies favour large dipoles more than r²SCAN's do, so it probably exaggerates differences between layers. The slab's free faces can set its gap. The melt's height is fixed by an assumed volume for each oxide, which the added thickness mostly repeats.", "note": "This is one small glass. Its step scatters from glass to glass by 0.6 to 1.2 V, depending on the layer, so only the mean of many is a prediction. A state's shares are as the DFT code divides it among the atoms, and another division would give other shares.", "zero_of_the_shifts": "The blank only adds HfO₂ to HfO₂, which should shift nothing, yet its vacuum step lies 0.26 ± 0.05 V from that of the stack with no layer, for an unknown cause. So the zero of these shifts is unsure by about that much, and those from the blank were mostly more negative than the measured ones.", "threshold_shift_of_all_cells_V": {"mean": -1.153, "standard_error": 0.085, "cells": 126, "mean_from_the_stack_with_no_layer": -0.885}, "r2SCAN": {"vacuum_step_hafnia_less_silica_eV": -0.939, "slab_gap_eV": 4.161, "highest_filled_state_shares": {"Si": 0.03, "O": 0.94, "Hf": 0.01, "Rb": 0.0, "La": 0.01}, "lowest_empty_state_shares": {"Si": 0.0, "O": 0.4, "Hf": 0.59, "Rb": 0.0, "La": 0.01}, "threshold_shift_V": -0.434, "largest_force_left_eV_per_angstrom": 0.074, "dopants": {"La": {"effective_coordination_number": 5.03, "oxygen_bond_angstrom": 2.395, "share_of_its_oxygens_on_Si": 0.58, "share_of_its_oxygens_on_Hf": 0.46}, "Rb": {"effective_coordination_number": 7.09, "oxygen_bond_angstrom": 2.878, "share_of_its_oxygens_on_Si": 0.87, "share_of_its_oxygens_on_Hf": 0.27}}, "Si_O_Si_bridges": 40, "oxygens_on_one_Si": 16, "O_O_bonds": 0}, "structure_from_the_learned_potentials": {"cell_angstrom": [10.5, 10.5, 29.0], "elements": "Si Si Si O Si O Si O O O O Si Si Si Si O O Si O Si Si O O Si O Si O O Si O O Si O Si O Si Si O Si Si Si O O O O O O O O Si O O O O Si O O O O O O O O O O O O O O O O O O Hf Hf O O O O O O O O O Hf O O O O O O O O Hf O O O Hf O Hf O O Hf O Hf Hf Hf O O O Hf O O Hf Hf O O Hf O O Hf Hf O O O Hf Hf O O Hf Hf O Hf O O O O Hf Hf O O Hf O O O O O O Rb La O O O O La La O La O La La Rb", "tags": "101111000111011101011101101001101000010001110000010101001001000001010111211112112111222122212111221211221122222222112222112121111211212112121221111111111111111111", "positions_angstrom": [[3.541, 6.053, 11.02], [4.583, 10.281, 5.955], [6.266, 6.95, 11.119], [0.764, 0.72, 10.675], [10.373, 7.016, 15.485], [8.288, 3.994, 9.912], [7.96, 3.932, 8.341], [3.571, 0.845, 5.197], [2.392, 4.998, 7.459], [8.134, 9.29, 14.256], [6.048, 6.984, 9.497], [8.546, 5.176, 11.013], [2.43, 1.911, 5.714], [2.311, 1.115, 10.939], [4.256, 3.042, 10.341], [3.184, 0.46, 9.676], [4.439, 0.126, 7.558], [8.49, 0.002, 13.187], [9.932, 1.533, 7.213], [6.712, 3.368, 15.633], [9.99, 10.274, 10.48], [4.749, 6.886, 11.702], [4.771, 2.489, 8.736], [2.141, 6.308, 13.785], [2.643, 2.68, 10.545], [3.667, 1.329, 8.36], [3.082, 6.608, 9.576], [2.744, 3.464, 5.286], [8.448, 7.494, 6.512], [9.515, 4.683, 12.157], [2.697, 0.714, 12.45], [3.612, 7.319, 6.242], [7.107, 0.739, 12.879], [7.721, 10.218, 5.774], [0.664, 5.128, 5.593], [2.115, 6.365, 8.291], [6.062, 6.389, 7.981], [9.616, 0.863, 14.023], [2.249, 4.91, 5.834], [8.604, 1.15, 8.067], [9.87, 1.815, 5.61], [4.237, 4.63, 10.622], [10.397, 8.828, 9.873], [8.966, 6.561, 10.206], [9.361, 3.34, 5.272], [0.924, 1.578, 5.145], [7.606, 2.42, 7.882], [9.434, 7.773, 7.79], [8.337, 8.736, 5.471], [9.969, 7.388, 9.253], [4.711, 6.505, 7.12], [5.118, 2.228, 11.397], [7.852, 10.403, 7.386], [9.236, 9.953, 11.853], [9.651, 4.77, 6.016], [9.295, 4.494, 7.588], [0.672, 6.369, 8.967], [6.132, 10.405, 5.428], [3.072, 6.178, 5.186], [3.679, 9.845, 14.764], [4.128, 8.732, 5.656], [7.008, 7.414, 7.206], [8.808, 6.131, 5.682], [6.715, 4.896, 7.97], [2.352, 7.602, 7.252], [1.043, 7.469, 14.329], [8.712, 0.802, 5.03], [2.402, 6.274, 12.157], [2.51, 1.845, 7.341], [8.946, 0.647, 9.554], [7.071, 5.609, 11.613], [7.487, 4.209, 14.519], [8.703, 1.685, 23.896], [3.128, 6.922, 19.808], [8.528, 10.38, 19.809], [7.399, 1.741, 19.643], [6.888, 8.156, 11.957], [8.673, 3.436, 21.942], [9.808, 5.173, 20.271], [7.263, 4.929, 19.801], [1.018, 8.671, 23.97], [7.277, 10.164, 18.042], [4.55, 5.307, 20.283], [4.449, 3.605, 18.393], [4.827, 5.173, 22.426], [8.706, 8.677, 23.906], [8.67, 10.424, 21.95], [2.016, 5.155, 20.051], [5.947, 3.426, 22.13], [3.457, 1.678, 23.908], [8.676, 6.935, 21.941], [5.312, 2.619, 15.203], [0.703, 6.93, 22.141], [3.1, 3.386, 19.798], [4.503, 1.651, 20.286], [2.108, 1.418, 19.433], [3.458, 8.668, 23.896], [7.417, 6.926, 23.523], [1.78, 6.822, 18.245], [10.083, 5.181, 22.428], [10.0, 10.415, 18.325], [4.612, 8.61, 20.262], [7.411, 3.431, 23.522], [3.424, 6.907, 21.948], [8.412, 6.945, 19.848], [3.388, 10.38, 19.856], [10.083, 8.676, 22.439], [3.417, 10.43, 21.952], [3.418, 3.418, 21.943], [3.456, 5.164, 23.902], [10.083, 1.679, 22.435], [1.016, 1.679, 23.965], [1.013, 5.179, 23.96], [7.414, 10.428, 23.53], [5.93, 8.629, 18.489], [10.15, 8.446, 16.265], [0.695, 3.429, 22.144], [2.168, 10.424, 23.54], [6.267, 8.674, 23.954], [0.696, 10.426, 22.156], [8.545, 3.366, 19.893], [5.725, 5.315, 18.549], [6.262, 5.177, 23.952], [7.013, 6.918, 18.322], [8.703, 5.185, 23.893], [0.493, 1.866, 18.276], [3.78, 8.343, 16.022], [2.083, 9.114, 16.838], [2.058, 8.837, 19.744], [2.166, 6.921, 23.533], [0.514, 5.233, 18.508], [7.304, 8.718, 20.073], [4.826, 1.678, 22.432], [6.367, 4.357, 16.905], [6.264, 1.684, 23.955], [9.9, 1.695, 20.26], [9.761, 6.958, 18.417], [4.834, 8.672, 22.43], [0.604, 8.528, 18.286], [5.942, 10.428, 22.146], [1.521, 4.868, 14.089], [2.167, 3.425, 23.531], [5.949, 6.923, 22.132], [4.417, 6.971, 18.162], [4.493, 10.172, 18.165], [9.091, 6.521, 14.62], [1.704, 3.538, 18.178], [3.456, 6.797, 14.704], [6.207, 10.272, 10.108], [9.8, 4.099, 14.277], [0.59, 1.297, 16.357], [0.262, 5.684, 16.359], [9.665, 3.46, 18.217], [5.754, 8.376, 16.275], [4.97, 1.155, 13.412], [8.742, 0.089, 16.203], [7.565, 2.113, 16.301], [7.032, 7.294, 14.18], [9.83, 8.687, 20.258], [5.76, 1.668, 17.998], [1.387, 10.266, 14.74], [3.219, 4.223, 16.017]]}, "structure_after_r2SCAN": {"cell_angstrom": [10.5, 10.5, 29.0], "elements": "Si Si Si O Si O Si O O O O Si Si Si Si O O Si O Si Si O O Si O Si O O Si O O Si O Si O Si Si O Si Si Si O O O O O O O O Si O O O O Si O O O O O O O O O O O O O O O O O O Hf Hf O O O O O O O O O Hf O O O O O O O O Hf O O O Hf O Hf O O Hf O Hf Hf Hf O O O Hf O O Hf Hf O O Hf O O Hf Hf O O O Hf Hf O O Hf Hf O Hf O O O O Hf Hf O O Hf O O O O O O Rb La O O O O La La O La O La La Rb", "tags": "101111000111011101011101101001101000010001110000010101001001000001010111211112112111222122212111221211221122222222112222112121111211212112121221111111111111111111", "positions_angstrom": [[3.593, 6.009, 10.943], [4.583, 10.281, 5.955], [6.261, 6.996, 11.09], [0.778, 0.796, 10.588], [10.404, 6.877, 15.239], [8.247, 4.04, 9.912], [7.96, 3.932, 8.341], [3.571, 0.845, 5.197], [2.392, 4.998, 7.459], [8.113, 9.448, 14.087], [6.038, 6.998, 9.478], [8.58, 5.233, 10.986], [2.43, 1.911, 5.714], [2.32, 1.151, 10.901], [4.279, 3.029, 10.316], [3.188, 0.46, 9.666], [4.439, 0.126, 7.558], [8.549, 0.07, 12.949], [9.932, 1.533, 7.213], [6.856, 3.205, 15.297], [10.073, 10.262, 10.403], [4.758, 6.847, 11.681], [4.771, 2.489, 8.736], [2.156, 6.086, 13.623], [2.656, 2.711, 10.522], [3.667, 1.329, 8.36], [3.134, 6.607, 9.522], [2.744, 3.464, 5.286], [8.448, 7.494, 6.512], [9.647, 4.721, 12.018], [2.69, 0.688, 12.398], [3.612, 7.319, 6.242], [7.236, 0.753, 12.387], [7.721, 10.218, 5.774], [0.664, 5.128, 5.593], [2.115, 6.365, 8.291], [6.062, 6.389, 7.981], [9.615, 1.03, 13.755], [2.249, 4.91, 5.834], [8.604, 1.15, 8.067], [9.87, 1.815, 5.61], [4.335, 4.619, 10.528], [10.537, 8.85, 9.763], [8.971, 6.633, 10.182], [9.361, 3.34, 5.272], [0.924, 1.578, 5.145], [7.606, 2.42, 7.882], [9.434, 7.773, 7.79], [8.337, 8.736, 5.471], [10.011, 7.406, 9.233], [4.711, 6.505, 7.12], [5.08, 2.166, 11.37], [7.852, 10.403, 7.386], [9.441, 9.826, 11.806], [9.651, 4.77, 6.016], [9.295, 4.494, 7.588], [0.68, 6.345, 8.968], [6.132, 10.405, 5.428], [3.072, 6.178, 5.186], [3.779, 9.523, 14.43], [4.128, 8.732, 5.656], [7.008, 7.414, 7.206], [8.808, 6.131, 5.682], [6.715, 4.896, 7.97], [2.352, 7.602, 7.252], [1.059, 7.264, 14.069], [8.712, 0.802, 5.03], [2.405, 6.156, 12.01], [2.51, 1.845, 7.341], [8.961, 0.609, 9.539], [7.138, 5.719, 11.635], [7.589, 3.828, 14.042], [8.927, 1.554, 23.507], [3.316, 6.789, 19.434], [8.726, 10.246, 19.448], [7.638, 1.581, 19.31], [6.802, 8.283, 11.848], [8.897, 3.304, 21.552], [10.0, 5.032, 19.9], [7.461, 4.736, 19.275], [1.243, 8.54, 23.58], [7.467, 10.035, 17.685], [4.773, 5.192, 19.871], [4.678, 3.472, 18.002], [5.052, 5.042, 22.037], [8.931, 8.546, 23.516], [8.894, 10.293, 21.56], [2.228, 5.033, 19.685], [6.172, 3.295, 21.74], [3.682, 1.546, 23.519], [8.9, 6.804, 21.551], [5.547, 2.219, 15.042], [0.927, 6.798, 21.751], [3.335, 3.277, 19.413], [4.731, 1.512, 19.902], [2.347, 1.304, 19.075], [3.683, 8.537, 23.507], [7.641, 6.795, 23.133], [1.96, 6.71, 17.873], [10.307, 5.05, 22.038], [10.222, 10.315, 17.998], [4.83, 8.482, 19.888], [7.636, 3.3, 23.133], [3.648, 6.776, 21.559], [8.584, 6.778, 19.468], [3.576, 10.242, 19.485], [10.307, 8.545, 22.05], [3.642, 10.299, 21.562], [3.643, 3.286, 21.553], [3.681, 5.033, 23.513], [10.308, 1.548, 22.045], [1.24, 1.548, 23.575], [1.238, 5.048, 23.571], [7.639, 10.297, 23.141], [6.128, 8.517, 18.136], [10.264, 8.341, 15.983], [0.92, 3.298, 21.754], [2.392, 10.293, 23.15], [6.492, 8.543, 23.564], [0.921, 10.295, 21.767], [8.767, 3.221, 19.507], [5.895, 5.208, 18.081], [6.486, 5.046, 23.562], [7.185, 6.81, 17.946], [8.928, 5.054, 23.504], [0.741, 1.75, 17.935], [3.857, 8.099, 15.814], [2.218, 9.028, 16.538], [2.265, 8.701, 19.391], [2.391, 6.789, 23.144], [0.714, 5.096, 18.132], [7.519, 8.578, 19.713], [5.051, 1.547, 22.043], [6.387, 4.427, 16.299], [6.489, 1.552, 23.566], [10.146, 1.582, 19.893], [9.935, 6.817, 18.075], [5.059, 8.541, 22.04], [0.756, 8.406, 17.97], [6.166, 10.296, 21.756], [1.605, 4.615, 13.868], [2.391, 3.294, 23.142], [6.173, 6.792, 21.742], [4.568, 6.87, 17.76], [4.66, 10.022, 17.786], [9.07, 6.418, 14.467], [1.947, 3.422, 17.813], [3.456, 6.54, 14.568], [6.203, 10.196, 9.881], [9.889, 3.798, 14.023], [0.82, 1.204, 16.01], [0.36, 5.545, 16.071], [9.913, 3.323, 17.854], [5.865, 8.241, 15.944], [5.135, 0.831, 13.2], [8.97, 0.124, 15.929], [7.809, 2.177, 16.178], [7.089, 7.322, 14.062], [10.047, 8.554, 19.883], [5.943, 1.505, 17.675], [1.552, 10.072, 14.418], [3.415, 3.832, 15.568]]}, "run_times": ["melt and quench of 2 cells with the learned potential PET-MAD, 64 runs (162 atoms): 1,971 to 5,144 s each on 4 vCPUs (AMD EPYC, Intel Xeon).", "r²SCAN relaxation, 126 runs (162 atoms): 99 to 1,410 s each on 16 vCPUs (AMD EPYC, Intel Xeon).", "HSE06 single point, 4 runs (162 atoms): 381 to 1,614 s each on 16 vCPUs (AMD EPYC, Intel Xeon)."]}